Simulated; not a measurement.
{"material": "amorphous AlGaO₃ on monolayer MoTe₂", "family": "amorphous insulators on monolayer channels", "design": {"channel": "MoTe2", "host": "Al", "guest": "Ga", "share": 0.5, "nitrogen": 0}, "what": "one periodic stack of amorphous AlGaO₃ and monolayer MoTe₂, with two interfaces", "formula": "Al34Ga34Mo12H8O106Te24", "method": "A stack is periodic, with one perfect trigonal prismatic sheet of 12 formula units between the two faces of a film of the insulator. The film was melted and quenched alone by the learned potential PET-MAD, with every mass set to 25 u, and four hydrogens on each face, which extra anions balance (two H₂O in an oxide). Restraints kept it within 21 Å, the anions apart, and each hydrogen on an anion near its face. That potential, with D3's dispersion, laid the sheet on the film and set the stack's height. Then r²SCAN+rVV10 relaxed its atoms for up to about eight steps at Γ, and r²SCAN at one other k-point lined up the sheet and the film's middle by the potentials at their atoms. The insulator's edges are medians over 6 cells of the glass alone, which PET-MAD quenched and r²SCAN relaxed. They are from PBE0 with 1/ε∞ of exact exchange, in one snapshot of PET-MAD's zero-point and 300 K vibrations. The sheet is cut from the 2H crystal, as r²SCAN+rVV10 relaxes that. Its edges are the free sheet's in HSE06, each moved as spin–orbit coupling moves r²SCAN's. The code is our DFT code, but for the crystal, the spin–orbit shifts and the glass's ε∞, which are VASP's.", "check_against_measurements": {"summary": "This method failed its check, against 20 barriers for holes by photoemission on MoS₂ and WS₂ of one or more layers. A change of insulator was 1.31 eV off (root mean square), where 0.5 was allowed and predicting no change gives 1.28. The values were 1.0 eV off, and the worst, one each of TiO₂ and ZnO, 2.5 eV. Three changes of channel on silica were 0.95 eV off, against 0.57. Six conduction edges by internal photoemission were from 0.4 eV too low to 1.4 eV too high. These figures are from before hydrogen was tethered to the anions in the melt. The channel's gap, which the barrier for electrons subtracts, is unchecked, as are the density, the permittivity and the bonds.", "properties": {}}, "caveats": ["The barriers rest on the dipoles of the film's faces, which the potential and the assumed amount of hydrogen set, and the standard errors leave that out. The potential feels no long-range field, and nothing keeps a film unpolarised. So a stack's barriers are for the film's middle, between faces whose own can differ by 2 eV. An insulator that is grown on a sheet may meet it quite differently, and its screening of the sheet's gap isn't included.", "A stack has a gap if r²SCAN gives it over 0.3 eV at its one k-point. The others are averaged in, and the mean is unsound if they are the majority.", "By our own rule, a cell is partly crystallised if its cations' strongest Bragg peak is over half a perfect crystal's. Glassy ones have 0.15 to 0.4 of it, and some lie between.", "The hybrid's gaps of these glasses can miss those of real films by about 2 eV either way. Silica's is 9.9 eV against a measured 8.9 (Afanas'ev and Stesmans, 2000).", "The quick quench leaves defects in some films, such as molecules of water, or silicon with under four anions."], "this_stack": {"electron_barrier_ev": -0.189, "hole_barrier_ev": 4.643, "r2scan_gap_at_one_k_point_ev": 0.92}, "mean_of_all_stacks": {"electron_barrier_ev": 0.5, "hole_barrier_ev": 3.954, "percent_with_a_gap": 100.0}, "partly_crystallised": false, "strongest_bragg_peak_of_the_cations": 0.213, "closest_pair_across_without_hydrogen": {"atoms": "Te–O", "angstrom": 3.12}, "hydrogens_on_no_anion": 0, "oxygens_with_two_or_more_hydrogens": 0, "quench_ps": 14.7, "structure_from_learned_potential": {"lattice_angstrom": [[12.271, 0.0, 0.0], [-6.135, 10.627, 0.0], [0.0, 0.0, 25.245]], "sites_fractional": [["Mo", 0.1676, 0.6775, 0.0595], ["Te", 0.8331, 0.3426, 0.9878], ["Te", 0.8339, 0.3461, 0.1299], ["Mo", 0.3332, 0.0105, 0.0606], ["Te", 0.0017, 0.6787, 0.988], ["Te", 0.0013, 0.677, 0.1303], ["Mo", 0.1669, 0.1773, 0.0606], ["Te", 0.8343, 0.8433, 0.988], ["Te", 0.8332, 0.8421, 0.131], ["Mo", 0.3351, 0.5118, 0.0596], ["Te", 0.9994, 0.1749, 0.9889], ["Te", 0.9987, 0.1763, 0.1308], ["Mo", 0.4995, 0.8432, 0.0603], ["Te", 0.1671, 0.5099, 0.9885], ["Te", 0.1666, 0.51, 0.1306], ["Mo", 0.5019, 0.3436, 0.0594], ["Te", 0.1672, 0.0123, 0.9892], ["Te", 0.1666, 0.0105, 0.132], ["Mo", 0.6671, 0.6769, 0.0589], ["Te", 0.3349, 0.344, 0.9897], ["Te", 0.3367, 0.3457, 0.1301], ["Mo", 0.8331, 0.0088, 0.0597], ["Te", 0.5005, 0.6775, 0.988], ["Te", 0.5015, 0.6774, 0.1311], ["Mo", 0.6667, 0.1769, 0.0598], ["Te", 0.3339, 0.8448, 0.9888], ["Te", 0.3328, 0.843, 0.1318], ["Mo", 0.8339, 0.5115, 0.0584], ["Te", 0.4998, 0.1765, 0.9891], ["Te", 0.5007, 0.1767, 0.1316], ["Mo", 0.0009, 0.8443, 0.0598], ["Te", 0.6665, 0.5101, 0.9872], ["Te", 0.667, 0.5101, 0.1294], ["Mo", 0.9994, 0.3427, 0.0594], ["Te", 0.6655, 0.0087, 0.9894], ["Te", 0.6675, 0.0099, 0.1308], ["O", 0.3499, 0.1805, 0.5854], ["O", 0.7574, 0.2611, 0.5305], ["O", 0.0984, 0.3579, 0.2973], ["Ga", 0.807, 0.5014, 0.2681], ["O", 0.9887, 0.9325, 0.7556], ["O", 0.3374, 0.5016, 0.5902], ["O", 0.5571, 0.5318, 0.7448], ["O", 0.4597, 0.8108, 0.4343], ["O", 0.1834, 0.2162, 0.2297], ["O", 0.9291, 0.092, 0.2811], ["O", 0.3108, 0.1484, 0.4115], ["O", 0.4351, 0.3251, 0.3081], ["Al", 0.6015, 0.0586, 0.8381], ["Al", 0.0748, 0.6421, 0.3208], ["Ga", 0.9448, 0.3551, 0.2895], ["O", 0.7557, 0.4073, 0.4223], ["O", 0.173, 0.5255, 0.773], ["O", 0.5638, 0.2497, 0.3747], ["O", 0.0475, 0.9761, 0.6002], ["Al", 0.6101, 0.2275, 0.5538], ["O", 0.4714, 0.2858, 0.7683], ["O", 0.6154, 0.9923, 0.5092], ["O", 0.2095, 0.0286, 0.5145], ["O", 0.3206, 0.5094, 0.4693], ["Ga", 0.8279, 0.4088, 0.4866], ["Ga", 0.3371, 0.0696, 0.7175], ["Ga", 0.6787, 0.1781, 0.2605], ["Ga", 0.5163, 0.3669, 0.8361], ["Al", 0.1881, 0.1011, 0.5748], ["O", 0.2159, 0.6651, 0.457], ["O", 0.3276, 0.0561, 0.3008], ["Ga", 0.6448, 0.5378, 0.4841], ["O", 0.7481, 0.0735, 0.8626], ["O", 0.6024, 0.9968, 0.6914], ["Ga", 0.0117, 0.8253, 0.5465], ["O", 0.0583, 0.7513, 0.4877], ["O", 0.9251, 0.8897, 0.5032], ["Ga", 0.5579, 0.9639, 0.3135], ["O", 0.5241, 0.4815, 0.5449], ["Al", 0.7283, 0.0972, 0.7321], ["Al", 0.1467, 0.4997, 0.4783], ["O", 0.3106, 0.9468, 0.6654], ["Al", 0.5951, 0.2521, 0.7539], ["O", 0.1614, 0.7626, 0.7546], ["O", 0.5054, 0.0881, 0.5857], ["Ga", 0.4325, 0.5407, 0.6536], ["O", 0.072, 0.3878, 0.6324], ["O", 0.3059, 0.004, 0.7842], ["Al", 0.5819, 0.3494, 0.3193], ["O", 0.8771, 0.3434, 0.3556], ["O", 0.8823, 0.7033, 0.585], ["O", 0.5018, 0.1928, 0.4972], ["O", 0.3803, 0.761, 0.7385], ["O", 0.4272, 0.6285, 0.8084], ["O", 0.8188, 0.6832, 0.734], ["Al", 0.4673, 0.8638, 0.5009], ["O", 0.0223, 0.1337, 0.6881], ["O", 0.8394, 0.8582, 0.3571], ["Al", 0.0441, 0.1965, 0.5121], ["Ga", 0.3706, 0.0488, 0.5368], ["Ga", 0.1019, 0.1005, 0.7423], ["Al", 0.2359, 0.2571, 0.845], ["Al", 0.9394, 0.0091, 0.6366], ["O", 0.8743, 0.9364, 0.8565], ["O", 0.1996, 0.6178, 0.3501], ["O", 0.5676, 0.8999, 0.825], ["Al", 0.1921, 0.8497, 0.8148], ["O", 0.2597, 0.1673, 0.71], ["O", 0.6685, 0.1318, 0.3339], ["O", 0.7913, 0.0075, 0.759], ["O", 0.6446, 0.3268, 0.8299], ["Al", 0.0777, 0.7799, 0.4192], ["O", 0.3028, 0.7935, 0.8411], ["Ga", 0.3477, 0.0784, 0.8539], ["O", 0.5132, 0.4209, 0.436], ["Al", 0.4333, 0.5101, 0.4184], ["O", 0.882, 0.1033, 0.6107], ["O", 0.8376, 0.862, 0.6673], ["Al", 0.5679, 0.8141, 0.5915], ["Ga", 0.4783, 0.3483, 0.5934], ["Ga", 0.7774, 0.5195, 0.5921], ["O", 0.7466, 0.8828, 0.449], ["O", 0.3107, 0.4183, 0.3716], ["O", 0.4857, 0.0687, 0.8709], ["O", 0.1568, 0.1718, 0.3385], ["O", 0.6727, 0.3294, 0.2665], ["O", 0.5623, 0.0178, 0.2451], ["Al", 0.1673, 0.8046, 0.6494], ["O", 0.6297, 0.3493, 0.5949], ["O", 0.5731, 0.5263, 0.8537], ["O", 0.7832, 0.6527, 0.4323], ["O", 0.3401, 0.889, 0.5128], ["Ga", 0.3826, 0.3469, 0.7274], ["Ga", 0.1769, 0.3772, 0.5831], ["Ga", 0.2049, 0.4734, 0.3497], ["O", 0.7243, 0.578, 0.6489], ["O", 0.1713, 0.3136, 0.8903], ["O", 0.1217, 0.1646, 0.4597], ["O", 0.0533, 0.9124, 0.4158], ["O", 0.8418, 0.2508, 0.701], ["Ga", 0.856, 0.4146, 0.6967], ["Ga", 0.0132, 0.9335, 0.8335], ["Al", 0.8131, 0.5541, 0.3903], ["O", 0.9705, 0.5476, 0.7354], ["Al", 0.5699, 0.62, 0.8028], ["Al", 0.1843, 0.7387, 0.5189], ["O", 0.8927, 0.4731, 0.625], ["O", 0.3209, 0.4667, 0.7066], ["Ga", 0.8177, 0.8545, 0.7411], ["O", 0.3662, 0.2376, 0.8674], ["O", 0.9483, 0.1611, 0.3874], ["O", 0.1474, 0.7753, 0.2842], ["O", 0.6877, 0.7789, 0.7913], ["O", 0.7221, 0.5036, 0.3315], ["Ga", 0.6728, 0.7577, 0.329], ["Al", 0.0938, 0.2088, 0.2826], ["O", 0.9788, 0.649, 0.3758], ["O", 0.0181, 0.7824, 0.8186], ["Al", 0.4209, 0.7717, 0.805], ["Al", 0.6855, 0.5328, 0.7149], ["Al", 0.7439, 0.9354, 0.8252], ["Al", 0.3093, 0.7556, 0.398], ["Al", 0.9354, 0.3001, 0.4114], ["O", 0.0997, 0.3579, 0.518], ["Al", 0.2975, 0.5025, 0.772], ["O", 0.9732, 0.427, 0.4621], ["O", 0.5612, 0.6322, 0.4719], ["O", 0.1381, 0.2108, 0.5693], ["O", 0.6735, 0.9128, 0.3332], ["Al", 0.7515, 0.1291, 0.4965], ["Al", 0.1702, 0.051, 0.4486], ["O", 0.1261, 0.1153, 0.8154], ["O", 0.1916, 0.9468, 0.8712], ["Ga", 0.3131, 0.1749, 0.334], ["O", 0.965, 0.5149, 0.2789], ["O", 0.3022, 0.3654, 0.7929], ["Ga", 0.1376, 0.2506, 0.3972], ["O", 0.1066, 0.3848, 0.4106], ["Al", 0.4855, 0.0198, 0.6501], ["Ga", 0.5849, 0.7707, 0.4313], ["O", 0.4658, 0.7373, 0.5375], ["Ga", 0.2768, 0.8993, 0.3187], ["O", 0.5368, 0.7121, 0.6504], ["O", 0.7179, 0.8633, 0.5706], ["O", 0.6545, 0.1501, 0.7784], ["O", 0.6526, 0.6851, 0.2653], ["Ga", 0.4316, 0.5696, 0.5261], ["Al", 0.1423, 0.6187, 0.733], ["O", 0.7071, 0.3978, 0.7224], ["O", 0.2281, 0.8432, 0.3929], ["O", 0.4011, 0.8553, 0.3377], ["O", 0.506, 0.1479, 0.6976], ["Ga", 0.9535, 0.2291, 0.6581], ["Al", 0.8056, 0.9301, 0.5158], ["O", 0.845, 0.2335, 0.244], ["Ga", 0.8479, 0.0178, 0.348], ["O", 0.7637, 0.5016, 0.5179], ["O", 0.4621, 0.405, 0.6578], ["O", 0.1481, 0.8064, 0.5795], ["Ga", 0.4762, 0.255, 0.4338], ["O", 0.1641, 0.6553, 0.6616], ["O", 0.8804, 0.1005, 0.5054], ["O", 0.1359, 0.5819, 0.546], ["Ga", 0.9851, 0.7168, 0.7489], ["Ga", 0.4918, 0.8198, 0.6874], ["O", 0.828, 0.6289, 0.228], ["Ga", 0.0649, 0.5355, 0.6118], ["O", 0.5381, 0.6564, 0.3746], ["Al", 0.713, 0.2535, 0.3822], ["O", 0.4708, 0.8721, 0.6201], ["O", 0.7727, 0.1977, 0.4339], ["Al", 0.8661, 0.7342, 0.6533], ["Ga", 0.8714, 0.8327, 0.4298], ["O", 0.0214, 0.7769, 0.6765], ["H", 0.8813, 0.1276, 0.2621], ["H", 0.7679, 0.6546, 0.2399], ["H", 0.2721, 0.2519, 0.2365], ["H", 0.5747, 0.6056, 0.2652], ["H", 0.3305, 0.8269, 0.8765], ["H", 0.1827, 0.3962, 0.8857], ["H", 0.7274, 0.3953, 0.8378], ["H", 0.8281, 0.1452, 0.8712]]}, "structure_after_r2scan": {"lattice_angstrom": [[12.271, 0.0, 0.0], [-6.135, 10.627, 0.0], [0.0, 0.0, 25.245]], "sites_fractional": [["Mo", 0.1683, 0.7402, 0.0586], ["Te", 0.8363, 0.4064, 0.9889], ["Te", 0.8361, 0.409, 0.1314], ["Mo", 0.3372, 0.0721, 0.0576], ["Te", 0.0022, 0.7387, 0.9863], ["Te", 0.0047, 0.7417, 0.1305], ["Mo", 0.1692, 0.2407, 0.059], ["Te", 0.8336, 0.9065, 0.988], ["Te", 0.8367, 0.9042, 0.1312], ["Mo", 0.3383, 0.5744, 0.0596], ["Te", 0.9993, 0.2375, 0.989], ["Te", 0.0051, 0.2389, 0.1318], ["Mo", 0.4998, 0.9039, 0.06], ["Te", 0.1681, 0.57, 0.989], ["Te", 0.1699, 0.574, 0.1304], ["Mo", 0.5024, 0.4047, 0.0589], ["Te", 0.1681, 0.0739, 0.9874], ["Te", 0.1687, 0.0701, 0.1282], ["Mo", 0.6676, 0.7408, 0.0595], ["Te", 0.3381, 0.4076, 0.9884], ["Te", 0.3371, 0.4068, 0.1301], ["Mo", 0.8373, 0.0726, 0.0609], ["Te", 0.5023, 0.7402, 0.9876], ["Te", 0.5024, 0.7399, 0.1318], ["Mo", 0.6689, 0.2422, 0.0603], ["Te", 0.3357, 0.9035, 0.9873], ["Te", 0.3339, 0.9061, 0.1307], ["Mo", 0.8386, 0.5754, 0.0594], ["Te", 0.5055, 0.2411, 0.9874], ["Te", 0.4994, 0.2376, 0.1309], ["Mo", 0.0008, 0.9035, 0.0578], ["Te", 0.6704, 0.5744, 0.9883], ["Te", 0.6678, 0.5724, 0.1292], ["Mo", 0.0008, 0.4036, 0.0607], ["Te", 0.669, 0.0736, 0.9908], ["Te", 0.6685, 0.0731, 0.1302], ["O", 0.3505, 0.1678, 0.5851], ["O", 0.7562, 0.2487, 0.5302], ["O", 0.0979, 0.3463, 0.2988], ["Ga", 0.805, 0.4848, 0.2654], ["O", 0.9914, 0.9175, 0.7546], ["O", 0.3405, 0.4916, 0.591], ["O", 0.5552, 0.5221, 0.7422], ["O", 0.4578, 0.7957, 0.435], ["O", 0.1982, 0.2167, 0.2332], ["O", 0.9322, 0.0825, 0.2814], ["O", 0.3098, 0.1371, 0.4119], ["O", 0.435, 0.3146, 0.3101], ["Al", 0.5997, 0.0433, 0.839], ["Al", 0.073, 0.629, 0.3206], ["Ga", 0.9437, 0.3425, 0.2891], ["O", 0.7573, 0.3969, 0.4219], ["O", 0.1689, 0.5095, 0.7702], ["O", 0.5651, 0.2375, 0.375], ["O", 0.0465, 0.9638, 0.6001], ["Al", 0.6088, 0.2142, 0.5535], ["O", 0.4709, 0.2746, 0.7672], ["O", 0.6145, 0.9805, 0.5084], ["O", 0.2084, 0.0158, 0.5151], ["O", 0.3214, 0.4982, 0.4694], ["Ga", 0.8271, 0.3971, 0.4864], ["Ga", 0.337, 0.056, 0.7182], ["Ga", 0.677, 0.1619, 0.2587], ["Ga", 0.5114, 0.3535, 0.8361], ["Al", 0.1884, 0.0887, 0.5757], ["O", 0.2148, 0.6521, 0.4574], ["O", 0.3333, 0.0461, 0.3034], ["Ga", 0.6447, 0.5258, 0.4834], ["O", 0.7462, 0.0555, 0.8625], ["O", 0.6045, 0.9862, 0.6918], ["Ga", 0.0111, 0.813, 0.5466], ["O", 0.0574, 0.7388, 0.4877], ["O", 0.9241, 0.8767, 0.5036], ["Ga", 0.5576, 0.9513, 0.3149], ["O", 0.5238, 0.4681, 0.5444], ["Al", 0.7296, 0.0858, 0.7332], ["Al", 0.1463, 0.4869, 0.4786], ["O", 0.3102, 0.9342, 0.6653], ["Al", 0.5958, 0.2402, 0.7554], ["O", 0.1619, 0.7508, 0.7532], ["O", 0.5056, 0.0756, 0.5862], ["Ga", 0.4358, 0.5291, 0.6553], ["O", 0.072, 0.3757, 0.6322], ["O", 0.304, 0.9903, 0.7847], ["Al", 0.5818, 0.3369, 0.3191], ["O", 0.8779, 0.3309, 0.356], ["O", 0.8814, 0.6912, 0.5851], ["O", 0.5006, 0.1788, 0.497], ["O", 0.3794, 0.7515, 0.738], ["O", 0.4221, 0.6138, 0.8065], ["O", 0.8179, 0.6695, 0.7327], ["Al", 0.467, 0.8508, 0.5011], ["O", 0.0224, 0.1214, 0.6882], ["O", 0.8403, 0.8476, 0.3576], ["Al", 0.0442, 0.1853, 0.5135], ["Ga", 0.3701, 0.0356, 0.5373], ["Ga", 0.1006, 0.0863, 0.7425], ["Al", 0.2313, 0.2443, 0.8447], ["Al", 0.9386, 0.9961, 0.6371], ["O", 0.8734, 0.9168, 0.8528], ["O", 0.1988, 0.6059, 0.3509], ["O", 0.5642, 0.8857, 0.8238], ["Al", 0.1899, 0.8351, 0.8145], ["O", 0.2577, 0.1515, 0.7089], ["O", 0.6699, 0.1197, 0.3338], ["O", 0.7924, 0.9952, 0.7588], ["O", 0.6434, 0.3212, 0.8252], ["Al", 0.0778, 0.7688, 0.4193], ["O", 0.2986, 0.7783, 0.8411], ["Ga", 0.3446, 0.0662, 0.8546], ["O", 0.513, 0.4083, 0.436], ["Al", 0.434, 0.4982, 0.4183], ["O", 0.8823, 0.0911, 0.6108], ["O", 0.8374, 0.8497, 0.6677], ["Al", 0.5678, 0.8014, 0.5924], ["Ga", 0.4781, 0.3357, 0.5931], ["Ga", 0.7769, 0.5076, 0.5918], ["O", 0.746, 0.8696, 0.4498], ["O", 0.3101, 0.4068, 0.3722], ["O", 0.4871, 0.0633, 0.8697], ["O", 0.1545, 0.1586, 0.3395], ["O", 0.6714, 0.3137, 0.2671], ["O", 0.559, 0.0006, 0.2466], ["Al", 0.1668, 0.7921, 0.6494], ["O", 0.6293, 0.337, 0.594], ["O", 0.5656, 0.5126, 0.8518], ["O", 0.7829, 0.6408, 0.4317], ["O", 0.3396, 0.8758, 0.5131], ["Ga", 0.3783, 0.3303, 0.7267], ["Ga", 0.1804, 0.3666, 0.5841], ["Ga", 0.204, 0.4616, 0.3503], ["O", 0.7219, 0.5646, 0.6483], ["O", 0.1572, 0.3002, 0.8843], ["O", 0.1208, 0.1524, 0.4607], ["O", 0.0529, 0.9008, 0.4165], ["O", 0.8416, 0.2383, 0.7006], ["Ga", 0.854, 0.4009, 0.6961], ["Ga", 0.018, 0.9202, 0.8346], ["Al", 0.8129, 0.5426, 0.3892], ["O", 0.9695, 0.5353, 0.7335], ["Al", 0.5661, 0.6073, 0.8012], ["Al", 0.1834, 0.7262, 0.519], ["O", 0.8914, 0.4593, 0.624], ["O", 0.3173, 0.4514, 0.7053], ["Ga", 0.8197, 0.8429, 0.7422], ["O", 0.3615, 0.2248, 0.8662], ["O", 0.9483, 0.149, 0.3885], ["O", 0.1467, 0.7653, 0.2866], ["O", 0.6837, 0.7658, 0.7892], ["O", 0.7221, 0.49, 0.3308], ["Ga", 0.6742, 0.7473, 0.3288], ["Al", 0.0974, 0.2007, 0.2825], ["O", 0.9793, 0.6375, 0.3764], ["O", 0.0169, 0.7657, 0.8177], ["Al", 0.4175, 0.7577, 0.8048], ["Al", 0.6834, 0.519, 0.7145], ["Al", 0.7434, 0.9212, 0.8249], ["Al", 0.3083, 0.7431, 0.3985], ["Al", 0.9353, 0.2879, 0.4117], ["O", 0.1023, 0.3472, 0.5191], ["Al", 0.2926, 0.4854, 0.7711], ["O", 0.9725, 0.4132, 0.4632], ["O", 0.5614, 0.6206, 0.4718], ["O", 0.1397, 0.1995, 0.5702], ["O", 0.6733, 0.9012, 0.3362], ["Al", 0.751, 0.1171, 0.4963], ["Al", 0.1702, 0.0395, 0.4491], ["O", 0.1235, 0.1023, 0.8148], ["O", 0.1848, 0.9353, 0.8696], ["Ga", 0.3108, 0.1636, 0.3329], ["O", 0.9641, 0.5018, 0.2797], ["O", 0.2995, 0.3496, 0.7911], ["Ga", 0.1367, 0.238, 0.398], ["O", 0.1067, 0.3728, 0.4115], ["Al", 0.4854, 0.0072, 0.6507], ["Ga", 0.5852, 0.7593, 0.4308], ["O", 0.4665, 0.7256, 0.5381], ["Ga", 0.2781, 0.888, 0.3198], ["O", 0.5383, 0.7006, 0.6513], ["O", 0.7174, 0.851, 0.5708], ["O", 0.6563, 0.1383, 0.7795], ["O", 0.6632, 0.6865, 0.2637], ["Ga", 0.4321, 0.5577, 0.5263], ["Al", 0.1416, 0.6066, 0.7319], ["O", 0.7045, 0.3834, 0.7202], ["O", 0.2296, 0.8333, 0.3948], ["O", 0.4008, 0.842, 0.3392], ["O", 0.506, 0.1336, 0.6989], ["Ga", 0.9545, 0.2171, 0.6583], ["Al", 0.8057, 0.9184, 0.5161], ["O", 0.844, 0.2207, 0.244], ["Ga", 0.8489, 0.0075, 0.3477], ["O", 0.764, 0.4911, 0.5175], ["O", 0.4599, 0.3897, 0.6574], ["O", 0.1473, 0.794, 0.5794], ["Ga", 0.4756, 0.2419, 0.4333], ["O", 0.1638, 0.643, 0.6607], ["O", 0.8803, 0.0891, 0.5057], ["O", 0.1359, 0.5702, 0.5462], ["Ga", 0.9842, 0.7036, 0.7484], ["Ga", 0.4955, 0.8097, 0.6887], ["O", 0.8353, 0.6208, 0.2301], ["Ga", 0.0638, 0.5224, 0.6116], ["O", 0.5392, 0.6448, 0.3746], ["Al", 0.714, 0.2416, 0.3815], ["O", 0.4718, 0.8598, 0.6211], ["O", 0.7723, 0.1863, 0.434], ["Al", 0.8642, 0.7208, 0.6539], ["Ga", 0.8711, 0.8209, 0.4301], ["O", 0.0204, 0.7635, 0.6758], ["H", 0.8834, 0.1157, 0.2613], ["H", 0.774, 0.6461, 0.2398], ["H", 0.2873, 0.2732, 0.2375], ["H", 0.5783, 0.6255, 0.2535], ["H", 0.32, 0.8024, 0.878], ["H", 0.1946, 0.3875, 0.8934], ["H", 0.71, 0.3385, 0.8497], ["H", 0.8227, 0.1214, 0.8777]]}, "definitions": "The barrier for holes is the channel's valence edge less the insulator's, and that for electrons is the insulator's conduction edge less the channel's. By our own rule, the glass's valence edge passes over one filled level for every 20 anions, which in oxides usually puts it 0.2 to 0.7 eV under the highest, and with nitrogen can put it further. Its conduction edge passes over up to as many empty levels that are spread over fewer than ten atoms.", "run_times": ["r²SCAN and HSE06 on the channel in our DFT code, 2 runs (3 to 12 atoms): 17 to 235 s each on 16 vCPUs (AMD EPYC, Intel Xeon).", "melt, quench and vibrations of the glass with PET-MAD, 6 runs (125 atoms): 2,563 to 3,198 s each on 4 vCPUs (AMD EPYC).", "r²SCAN relaxation of the glass in our DFT code, 6 runs (125 atoms): 83 to 258 s each on 16 vCPUs (AMD EPYC).", "levels of the glass in our DFT code, once with HSE06 and twice with dielectric-dependent PBE0, 6 runs (125 atoms): 264 to 330 s each on 16 vCPUs (AMD EPYC).", "melt and quench of the film with PET-MAD, 16 runs (182 atoms): 2,465 to 5,825 s each on 4 vCPUs (AMD EPYC).", "relaxation of the sheet on the film with PET-MAD and D3, 16 runs (218 atoms): 410 to 1,453 s each on 4 vCPUs (AMD EPYC).", "r²SCAN+rVV10 relaxation of the stack in our DFT code, 16 runs (218 atoms): 96 to 310 s each on 16 vCPUs (AMD EPYC, Intel Xeon)."]}